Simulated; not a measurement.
{"formula": "NbO(AsO4)", "space_group": "Pnma", "property": "band gap under pressure", "method": {"name": "r²SCAN, from cells of slightly less and more volume with the shape and atoms relaxed, at 0 K", "program": "dft", "known_error": "In our tests of r²SCAN on nine mostly stiff crystals without moments, the gap's dE/d ln V was on average 1.0 eV from the measured one and its dE/dP 7 meV per GPa, though a soft crystal's error per GPa can be many times that."}, "notes": ["The remaining notes are on the crystal's structure and ground state.", "The gap in r²SCAN is typically 20 to 30% too narrow, by our tests."], "caution": "Some of these results are doubtful; see the notes after them.", "values": {"gap_slope_with_pressure_meV_per_GPa": 28.2, "gap_slope_with_log_volume_eV": -3.44, "least_direct_gap_slope_with_log_volume_eV": -3.37, "hydrostatic_bulk_modulus_GPa": 122}, "structure": {"cell": {"a": 11.674, "b": 5.515, "c": 6.878}, "sites": [["Nb", "4c", 0.059, 0.25, 0.1605], ["As", "4c", 0.3462, 0.25, 0.9725], ["O", "4a", 0, 0, 0], ["O", "4c", 0.2049, 0.25, 0.0178], ["O", "4c", 0.4137, 0.25, 0.1874], ["O", "8d", 0.1223, 0.0003, 0.3482]], "relaxed_in": "r²SCAN", "starting_structure": "a calculated one from the Alexandria database"}, "ground_state": {"method": "r²SCAN", "program": "dft", "energy_above_hull_meV_per_atom": 10, "band_gap_eV": 2.96, "magnetic_order": "none"}, "notes_on_the_results": {"notes": ["With 2% less and more volume (steps of 0.02 in ln V), and the shape and atoms relaxed, the pressure changes by +2.41 and −2.47 GPa, which is a bulk modulus of 122 GPa. Each 1% of volume changes a by 0.29%, b by 0.30% and c by 0.42%.", "The r²SCAN gap changes by +66 meV when squeezed and by −72 meV when stretched, so dE/d ln V is −3.44 eV and dE/dP is 28.2 meV per GPa.", "The least direct gap changes by +65 meV when squeezed and by −70 meV when stretched, so its dE/d ln V is −3.37 eV and its dE/dP is 27.7 meV per GPa.", "Its elastic constants give a hydrostatic bulk modulus of 116 GPa instead, so the modulus and any slopes are rough.", "The remaining notes are on the crystal's structure and ground state.", "The crystal lies 10 meV per atom above another structure of this formula, one from OQMD in space group P4/n."]}, "run_times": {"this_property": ["r²SCAN relaxation in a fixed cell, 6 runs (28 atoms, 80 k-points): from 19 s (5 steps) to 37 s (6 steps) on 16 vCPUs (AMD EPYC), summing to 2.9 min.", "r²SCAN single point with band energies, 3 runs (28 atoms, 24 k-points, bands at 28 k-points): 7 to 13 s each on 16 vCPUs (AMD EPYC), summing to 30 s.", "Together these used 54 vCPU-minutes."]}}